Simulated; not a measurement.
{"formula": "Bi2O2(SeO3)", "space_group": "Aem2", "property": "refractive index and optical absorption", "method": {"name": "r²SCAN with spin–orbit coupling, by independent particles, with the shift that would give HSE06's gap without the coupling, and without excitons, local fields or phonons", "program": "dft", "known_error": "In our tests it missed 15 measured gaps of compounds of Tl, Pb or Bi by 0.4 eV on average, mostly too low, and eight refractive indices were 4% too high."}, "notes": ["Each transition is smeared by 0.1 eV, which limits how well an onset is placed.", "Local fields would lower the index and the absorption most for light polarised perpendicular to its layers. In our tests on four layered semiconductors, that index less the one within the layers was 0.2 to 0.6 too high, so a large birefringence may be half the real one, and a small one many times too small or of the wrong sign.", "The remaining notes are on the crystal's structure and ground state.", "Without spin–orbit coupling, a wide gap in r²SCAN+rVV10 of an oxide of Bi is typically within about 10% of the measured edge of absorption.", "With spin–orbit coupling a gap in r²SCAN+rVV10 is usually too narrow, so it needn't be nearer the real one than the gap without."], "caution": "The crystal's structure or ground state is in some doubt; see the notes after the results.", "values": {"refractive_index_at_long_wavelengths": 2.22, "electronic_permittivity": 4.92, "refractive_index_at_589_nm": 2.31, "refractive_index_at_589_nm_by_polarisation": {"along a": 2.26, "along b": 2.3, "along c": 2.36}, "birefringence_at_long_wavelengths": 0.081, "birefringence_at_589_nm": 0.095, "abbe_number": 19, "onset_of_direct_absorption_at_1_per_μm_eV": 3.85, "onset_above_band_gap_eV": 0.14, "onset_of_direct_absorption_at_10_per_μm_eV": 4.21, "direct_absorption_at_589_nm_per_μm": 0, "efficiency_of_an_ideal_solar_cell_0.5_μm_thick_by_direct_absorption_percent": 0.2}, "structure": {"cell": {"a": 11.324, "b": 16.244, "c": 5.475}, "sites": [["Bi", "4c", 0.1193, 0.25, 0], ["Bi", "4c", 0.379, 0.25, 0.4682], ["Bi", "8d", 0.1113, 0.0851, 0.4653], ["Se", "8d", 0.3599, 0.0852, 0.9533], ["O", "4a", 0, 0, 0.2499], ["O", "4c", 0.2045, 0.25, 0.3635], ["O", "8d", 0.0109, 0.1625, 0.1958], ["O", "8d", 0.2301, 0.0548, 0.0796], ["O", "8d", 0.3029, 0.1565, 0.7525], ["O", "8d", 0.4221, 0.1452, 0.1732]], "relaxed_in": "r²SCAN+rVV10", "starting_structure": "a measured one from the Crystallography Open Database"}, "ground_state": {"method": "r²SCAN+rVV10", "program": "dft", "energy_above_hull_meV_per_atom": 0, "magnetic_order": "none"}, "notes_on_the_results": {"notes": ["Every transition is moved up by 0.71 eV, which without the coupling would make the least direct gap 4.06 eV, as in HSE06. The coupling narrows r²SCAN's least direct gap by 0.30 eV, to 3.05 eV, which the shift makes 3.76 eV. It narrows r²SCAN's band gap by 0.35 eV, and the same change turns the 4.06 eV in HSE06 into 3.71 eV.", "Some polarisation reaches 1 per μm at 3.77 eV, and at 3.98 eV all of them do, a spread of 0.21 eV. By axis, it is first reached at 3.77 eV along a, 3.98 eV along b and 3.85 eV along c.", "Up to 11 eV, the mean ε₂, smoothed, has a peak of 6.8 at 5.4 eV.", "Without the coupling, by the same functional and shift, absorption would reach 1 per μm at 4.24 eV, which is 0.18 eV above its band gap of 4.06 eV; the spread between polarisations would be 0.51 eV; the index at 589 nm would be 2.25; the Abbe number would be 23.2; a film's efficiency would be 0.0%.", "The remaining notes are on the crystal's structure and ground state.", "The ground state's band edges weren't searched for again with spin–orbit coupling, so its gap with that may be too wide."]}, "run_times": {"this_property": ["r²SCAN single point, 2 runs (32 atoms): 33 s (24 k-points) and 1.7 min (96 k-points) on 4 vCPUs (Intel Xeon 6975P-C).", "r²SCAN single point with band energies, 3 runs (32 atoms, 24 k-points): from 38 s (bands at 15 k-points) to 1.9 min (bands at 50 k-points) on 4 vCPUs, summing to 4.2 min.", "HSE06 single point with band energies (32 atoms, 12 k-points, bands at 3 k-points): 2.3 min on 16 vCPUs (Intel Xeon).", "r²SCAN+SOC single point with band energies (32 atoms, 24 k-points, with a search for the band edges over many further k-points): 50 s on 16 vCPUs (AMD EPYC).", "r²SCAN+SOC single point with independent-particle optics (32 atoms, 45 k-points, 1,215-point k-mesh for the optics, 208 empty bands): 2.3 h on 32 vCPUs (Intel Xeon).", "r²SCAN single point with independent-particle optics (32 atoms, 45 k-points, 1,215-point k-mesh for the optics, 104 empty bands): 13 min on 16 vCPUs (AMD EPYC).", "r²SCAN single point with independent-particle optics (32 atoms, 45 k-points, 104 empty bands): 24 min on 4 vCPUs (AMD EPYC).", "Together these used 81 vCPU-hours."]}}